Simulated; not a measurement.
{"formula": "LaPt2ZnGa", "space_group": "I-4m2", "property": "Bader charges", "method": {"name": "r²SCAN, with Bader's analysis of the density", "program": "our DFT code", "known_error": "In our tests on over 100 crystals, our DFT code's and VASP's mean charges of an element differed by 0.01 e in the median, and by about 0.3 e at most, in perchlorates, where our DFT code's match a calculation with all the electrons."}, "notes": ["A Bader charge is not an oxidation state: in a salt it's usually smaller, and in an alloy it also counts how the atoms share the space.", "Our own script averages the atoms' charges, and gives any maximum of the density on a bond between two like atoms of a non-metal or metalloid to those atoms.", "Electrons between the atoms, as in an electride, count as an atom's unless the density has a maximum there.", "The values leave out spin–orbit coupling."], "values": {"mean_charges_e": {"La": 1.7, "Pt": -1.3, "Zn": 0.4, "Ga": 0.5}, "mean_basin_volumes_Å3": {"La": 21.1, "Pt": 24.7, "Zn": 13.4, "Ga": 14.5}}, "structure": {"cell": {"a": 4.146, "c": 11.437}, "sites": [["La", "2a", 0, 0, 0], ["Pt", "4e", 0, 0, 0.3811], ["Zn", "2c", 0, 0.5, 0.25], ["Ga", "2d", 0, 0.5, 0.75]], "relaxed_in": "r²SCAN", "starting_structure": "a calculated one from the Alexandria database"}, "ground_state": {"method": "r²SCAN", "program": "our DFT code", "energy_above_hull_meV_per_atom": 21, "magnetic_order": "none"}, "run_times": {"this_property": ["Our DFT code, r²SCAN single point with Bader charges (5 atoms, 864 k-points): 28 s on 4 vCPUs (AMD EPYC)."]}}